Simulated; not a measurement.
{"formula": "Y2MgMnC", "space_group": "P4/mmm", "property": "altermagnetism and spin splitting", "method": {"name": "r²SCAN", "program": "dft", "known_error": "Its classing of a given order agreed with a second analysis for all 137 antiferromagnets in our tests, so it is as sure as the calculated order and structure."}, "notes": ["The remaining notes are on the crystal's structure and ground state.", "r²SCAN can give a metal moments that are too large, or that the real one lacks, and can choose the wrong order."], "structure": {"cell": {"a": 5.06, "c": 3.968}, "sites": [["Y", "2e", 0, 0.5, 0.5], ["Mg", "1a", 0, 0, 0], ["Mn", "1c", 0.5, 0.5, 0], ["C", "1d", 0.5, 0.5, 0.5]], "relaxed_in": "r²SCAN", "starting_structure": "a calculated one from the Alexandria database"}, "values": {"is_altermagnet": false, "largest_spin_moment_within_a_sphere_μB": 2.95}, "ground_state": {"method": "r²SCAN", "program": "dft", "energy_above_hull_meV_per_atom": 5, "magnetic_order": "antiferromagnetic"}, "notes_on_the_results": {"notes": ["In the calculated order, spins are opposed in all of the Mn–Mn pairs at 3.97 Å and in all at 5.06 Å. The real crystal's pattern can be another.", "It isn't an altermagnet, since a translation takes one spin's atoms to the other's, which makes the two spins' bands the same at every k-point. None of the orders that were searched is one."]}}